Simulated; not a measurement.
{"step": "CH3CH2I* → C2H5* + I*", "face": "Ir(111)", "about": "Part of a network of reactions for the thermal atomic layer deposition of Ir on itself. The slab was cut from the crystal at rev-vdW-DF2's lattice (a = 3.859 Å), and is 11.1 Å thick, with its lowest 67% of atoms held. In rev-vdW-DF2's tests of this slab with Cl, CO and an adatom, a finer k-mesh than the energies' moved an energy of adsorption by up to 0.02 eV (1.0%), a wider cell (where the site was the same) by 0.05 eV (2.3%), and more held layers by 0.06 eV (2.9%), where the percentages are of those energies' mean size.", "method": "Plane-wave PAW DFT in our DFT code. rev-vdW-DF2 made the structures and vibrations, from starts that learned potentials proposed, and r²SCAN+rVV10, optB88-vdW and RPBE are single points on those structures. optB88-vdW is close kin to rev-vdW-DF2, so their agreement shows little, and RPBE has no dispersion, so it binds large fragments too weakly. A star marks what is adsorbed. Each fragment is alone in its cell on a clean face, where a film that grows is crowded and rough. Energies are electronic, with no zero-point energy unless they say so. The slab is Ir96, with its lowest 64 atoms held, in a cell of 1.03 nm² by 30 Å, with a dipole correction. Its k-mesh is 2×2 shifted for structures and 3×3 shifted for energies, which are extrapolated from a Gaussian smearing of 0.2 eV. Each energy had a search for lower electronic states. rev-vdW-DF2's also tested for a magnet, and the other methods have spin only where it found one. Wavenumbers are with the slab held still, so by the reduced mass the stretch of a bond to one of its atoms is too low, by up to about half where that atom is much the lighter. Reactants and products are each at their lowest found, and apart, from runs that aren't among those timed here. Free molecules and solids were relaxed in rev-vdW-DF2 too, in cells and meshes of their own, and each method has one cutoff for them and the slab. Atoms count as bonded within 1.22 times the sum of their covalent radii plus 0.1 Å, and hollows of different stacking aren't told apart.", "search": "The learned potential PET-MAD began 18 scans and 40 guesses with the bonds half made, and refined the lowest, which it also tried at 24 other places. Another learned potential climbed from 32 copies of the lowest tops. DFT tried 3 of the lowest paths, and a lower one may exist. Moves between sites and conformers are taken to be faster than the step. One calculator jumped between all these structures, which is the likely cause of any warning on its trajectory's energy.", "known_errors": ["Against 15 barriers of small molecules on Ru, Rh, Ir and NiAl, derived from measurements (three are those of functionals that match molecular beams, one of them RPBE), the mean absolute error was 0.41 eV (46% of the mean size) in rev-vdW-DF2, 0.50 (55%) in r²SCAN+rVV10, 0.35 (39%) in optB88-vdW and 0.16 (18%) in RPBE. On average rev-vdW-DF2 put the 7 from the gas 0.56 eV (77%) too low, the 5 splittings on the surface 0.29 eV (31%) too low and the 3 recombinations 0.28 eV (22%) too high. In rev-vdW-DF2, 29 differences between them of over 0.2 eV (0.87 on average) were 58% off, and 86% had the right sign. So rev-vdW-DF2 missed our pass mark (0.2 eV and 25%, with differences under 50% off and 85% right in sign). RPBE met it. Trends between faces are barely tested. No measured case had a halogen, a precursor or a large ligand, or was on Mo or a silicide.", "A random 162 steps were searched again on PET-MAD alone, about three times as hard and from another seed. In rev-vdW-DF2 its top was over 0.1 eV lower (about 14% of a typical barrier) in 24, and that much higher in 11. Only 10 of the lower ones were converged saddles that lead to the products, and those were at most 0.5 eV lower.", "As a test of the program alone, VASP made r²SCAN+rVV10 single points on the same structures for 1099 steps of smaller fragments without spin. Its barriers differed from our DFT code's by a mean 0.004 eV (0.6% of their mean size), and by at most 0.03."], "outcome": "The top is a saddle that was converged on DFT's forces, with a negative curvature along its mode. DFT relaxations from its two sides gave the structures before and after it. Those could stop at 0.05 eV/Å, so either may be a shelf and no true minimum.", "top_above_the_reactants_eV": {"rev-vdW-DF2": 0.21, "r²SCAN+rVV10": 0.22, "optB88-vdW": 0.23, "RPBE": 0.28, "range": "0.07 eV, 30% of their mean size (0.02 eV without RPBE)"}, "top_above_the_free_molecule_eV": {"rev-vdW-DF2": -0.96, "r²SCAN+rVV10": -1.19, "optB88-vdW": -0.9, "RPBE": 0.13, "range": "1.32 eV, 166% of their mean size (0.29 eV without RPBE)", "signs": "differ, but only by RPBE's"}, "reaction_energy_eV": {"rev-vdW-DF2": -1.28, "r²SCAN+rVV10": -1.45, "optB88-vdW": -1.26, "RPBE": -1.07, "range": "0.38 eV, 30% of their mean size (0.19 eV without RPBE)", "signs": "agree"}, "rates": {"about": "By transition-state theory, at kT/h over the highest in free energy of the top and the two sides, with no tunnelling, diffusion or count of equivalent paths. Where two fragments meet, a constant is per site, and is to be multiplied by both coverages. The adsorbate's atoms vibrate harmonically on a rigid slab, with imaginary modes and those under 50 cm⁻¹ raised to that, which understates the entropy of what is loosely bound.", "°C": [200, 300, 400], "forward": {"rev-vdW-DF2_zero_point_change_to_the_top_eV": -0.1, "rev-vdW-DF2_prefactor_over_the_top_at_300_°C_per_s": "4.4e+12", "log10_rate_constant_per_s": {"rev-vdW-DF2": [11.5, 11.7, 11.9], "r²SCAN+rVV10": [11.3, 11.6, 11.8], "optB88-vdW": [11.2, 11.5, 11.7], "RPBE": [10.7, 11.1, 11.3], "range": [0.8, 0.6, 0.6], "range_without_RPBE": [0.3, 0.2, 0.2]}}, "backward": {"rev-vdW-DF2_zero_point_change_to_the_top_eV": -0.09, "rev-vdW-DF2_prefactor_over_the_top_at_300_°C_per_s": "1.2e+13", "log10_rate_constant_per_s": {"rev-vdW-DF2": [-1.8, 0.8, 2.7], "r²SCAN+rVV10": [-3.7, -0.8, 1.3], "optB88-vdW": [-1.9, 0.8, 2.7], "RPBE": [-0.4, 2.0, 3.7], "range": [3.3, 2.8, 2.4], "range_without_RPBE": [1.9, 1.6, 1.4]}}, "from_the_gas": {"about": "Of an ideal gas that is trapped at every collision, and then either leaves or takes this step, on 15 sites a nm².", "collisions_per_site_and_s_at_10_Pa": [6500.0, 5900.0, 5400.0], "log10_chance_per_collision": {"rev-vdW-DF2": [0.0, 0.0, 0.0], "r²SCAN+rVV10": [0.0, 0.0, 0.0], "optB88-vdW": [0.0, 0.0, 0.0], "RPBE": [-4.5, -4.3, -4.1], "range": [4.5, 4.3, 4.1], "range_without_RPBE": [0.0, 0.0, 0.0]}}}, "in_rev-vdW-DF2": {"apart": {"CH3CH2I*": "I to 3 Ir", "C2H5*": "C to 1 Ir", "I*": "I to 3 Ir"}, "along_the_path": {"before": {"eV_against_the_top_on_the_structures_mesh": -0.01, "parting_C5–I8_Å": 2.41, "bonded": "I to 3 Ir"}, "top": {"eV_against_the_top_on_the_structures_mesh": 0.0, "parting_C5–I8_Å": 2.57, "bonded": "H to 1 Ir; I to 3 Ir"}, "after": {"eV_against_the_top_on_the_structures_mesh": -0.56, "parting_C5–I8_Å": 3.93, "bonded": "H to 1 Ir; I to 3 Ir"}}, "at_the_top": {"bonds_to_the_slab_Å": {"H3–Ir(s)": [1.96], "I8–Ir(s)": [2.72, 2.72, 2.83]}, "own_bonds_Å": {"C1–H2": 1.1, "C1–H3": 1.19, "C1–H4": 1.1, "C1–C5": 1.45, "C5–H6": 1.09, "C5–H7": 1.09, "C5–I8": 2.57}, "bader_charge_e": 0.25, "bader_charges_e": {"C1": -0.01, "H2": 0.04, "H3": 0.02, "H4": 0.04, "C5": -0.1, "H6": 0.04, "H7": 0.04, "I8": 0.17}, "work_function_eV": {"clean": 5.75, "with_it": 4.56}, "d_band_centre_of_the_bonded_atoms_when_clean_eV": -2.13, "largest_move_of_a_slab_atom_Å": 0.07, "wavenumbers_cm-1": "83i 46 56 66 67 119 194 240 295 641 806 861 949 1062 1131 1176 1284 1400 1440 1930 2981 3040 3051 3128", "structure_Å": "C1 0.00 0.00 3.16; H2 0.91 0.61 3.28; H3 0.01 -0.18 1.98; H4 -0.91 0.60 3.27; C5 0.00 -1.25 3.88; H6 0.92 -1.58 4.37; H7 -0.92 -1.58 4.37; I8 0.01 -3.24 2.25; Ir(s) 0.00 -0.15 0.02; Ir(s) -1.41 -2.54 0.04; Ir(s) 0.00 -4.98 0.01; Ir(s) 1.42 -2.54 0.04"}}, "notes": ["Past the top further bonds part, to give C2H4* + H* + I*, so the path doesn't end at the equation's products, and any backward rate follows only from detailed balance.", "No barrier was sought between the gas and its adsorbed state."], "run_times": ["a search for a fragment's poses with the learned potential PET-MAD (104 atoms): 431 s on 16 vCPUs (AMD EPYC).", "a search for a step's saddles with the learned potential PET-MAD (104 atoms): 2,295 s on 16 vCPUs (AMD EPYC).", "rev-vdW-DF2 search for a saddle and its ends in our DFT code, with the learned potential PET-MAD choosing the steps (104 atoms): 3,891 s on 16 vCPUs (AMD EPYC).", "rev-vdW-DF2 relaxation of a slab in our DFT code (96 atoms): 58 s on 16 vCPUs (AMD EPYC).", "rev-vdW-DF2 single point on a slab in our DFT code, with a search for lower electronic states, 3 runs (96 to 104 atoms): 37 to 751 s each on 16 vCPUs (AMD EPYC).", "r²SCAN+rVV10 single point on a slab in our DFT code, with a search for lower electronic states, 2 runs (96 to 104 atoms): 276 to 478 s each on 16 vCPUs (AMD EPYC).", "optB88-vdW single point on a slab in our DFT code, with a search for lower electronic states, 2 runs (96 to 104 atoms): 70 to 128 s each on 16 vCPUs (AMD EPYC).", "RPBE single point on a slab in our DFT code, with a search for lower electronic states, 2 runs (96 to 104 atoms): 52 to 92 s each on 16 vCPUs (AMD EPYC).", "searches for saddles and their ends with a learned potential, and not DFT (104 atoms): 26 s on one shared H100.", "rev-vdW-DF2 force constants of an adsorbate by finite differences in our DFT code, 2 runs (104 atoms): 858 to 930 s each on 16 vCPUs (AMD EPYC)."]}